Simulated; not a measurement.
{"property": "binding of a point defect to a dislocation", "host": "BP", "host_structure": "zinc-blende", "dislocation": "30° Shockley partial", "burgers_vector": "1/6⟨112⟩, 1.85 Å long", "line": "⟨110⟩", "glide_plane": "{111}", "core": "P core", "form": "glide set, with its core atoms paired along the line", "defect": "interstitial O", "series": ["Interstitials at the 30° Shockley partial (P core) in BP, by defect", "Interstitial O at the dislocations of BP, by dislocation"], "definition": "The defect's energy in the perfect crystal less that at its best place found at the core, each over the same cell without it, so that a positive value means attraction. The defect is defined by the atoms added and removed, and may take any shape. The main value has the Fermi level at the middle of each method's own gap, and on each side the charge that HSE06 makes stable there, among those found. The cores' own bands keep their filling.", "cell": "A periodic cell of 576 atoms, 12.8 Å long along the line, has two straight dislocations of opposite sign, joined by a ribbon of intrinsic stacking fault. Each lies 15 Å from the nearest other, and the cell was strained to cancel its mean stress, except along the line. The two cores are chemically unlike, and can carry opposite charges, which shifts each one's electrostatic potential. One dislocation takes the defect.", "method": "Plane-wave PAW DFT in our DFT code, at 0 K, with no vibrations or spin–orbit coupling. Every run has a cutoff of 330 eV (the middle of its fade, and below the program's default for many elements) and Gaussian smearing of 0.01 eV. r²SCAN relaxed the structures, at its own lattice. The values in HSE06 and a dielectric-dependent r²SCAN hybrid (11.4% exact exchange, which is 1/ε∞ in r²SCAN) are single points on those. Each supercell's energy follows our DFT code's search for lower electronic states, magnetic ones included. The reference is a perfect supercell of 576 atoms with the same length along the line. Forces are under 0.02 eV/Å, at the k-point (¼, ¼, ¼). Charged cells have Kumagai and Oba's correction, with r²SCAN's static permittivity (a mean of 8.8), and the two cells are aligned by the potential at the atoms farthest from the cores. A charge counts only where our own test finds its carriers bound to the defect, and not spread through the cell or along a core. A carrier that only a hybrid's own relaxation would trap is missed.", "search": "At the core the learned potential PET-MAD made 96 relaxations, from unlike hollows and other places and from random leaps. At each charge of the main search another learned potential relaxed 76 starts. In 88 more in all, the interstitial had changed places with a near atom. DFT relaxed 8 structures: the lowest of those, and at other charges its own lowest and some with a bond opened. The perfect crystal was searched likewise, with 2 in DFT.", "known_errors": "This kind of calculation missed its small check against measurements. In Si, r²SCAN binds neutral O 44% and neutral B 90% more strongly than measured, and neutral Au 53% more weakly, though measurements average over sites. A weaker check of sites, mostly against images of nitride alloys, passed with 9 of 10: in eight cases in GaN, AlN and diamond (four from one experiment) r²SCAN puts the solute on the observed side of the core, as its size alone would, and in GaN it picks the dislocation that gathers more Al, but not the one that gathers more Mg. Binding energies in other hosts, and the charge levels, are unchecked. In 15 repeats, a cell with 1.8 times the atoms changed r²SCAN's binding by 0.025 eV (3%) on average, and by up to 0.08 eV (20%) for a charged dopant in GaAs. In 5, a longer line changed it by 0.016 eV (1%) on average. In 29 random cases, two searches from different seeds, one twice as wide and neither with exchanges of atoms, gave main values within 0.05 eV in 25. For a vacancy and an interstitial in SiC they differed by 0.6 and 0.7 eV (19 and 66%). In 6 cases the energy at some charge differed by over 0.1 eV, so the other charges and the levels are less sure. On 67 bindings in 14 semiconductors, r²SCAN in VASP differed by 0.024 eV (2%) on average, and at most by 0.18 eV (43%), for Cu in InP. That leaves out five in which VASP ended in another spin state, and those in which it gave no value. In 58 tests of r²SCAN, PBEsol and RPBE on small cells, these settings gave forces within 0.5% of those at 600 eV with the default cores.", "charge": {"at_the_core": 0, "in_the_perfect_crystal": 0}, "binding_energy_eV": {"r²SCAN": 2.01, "HSE06": 2.0, "dielectric-dependent r²SCAN hybrid": 2.03}, "by_charge": {"+2": {"r²SCAN at the core": "leaves holes in a band", "r²SCAN in the perfect crystal": "not calculated"}, "0": {"r²SCAN at the core": "1 B + 1 P at 1.43–1.58 Å, 0.0 μB", "r²SCAN in the perfect crystal": "1 B + 1 P at 1.39–1.53 Å, 0.0 μB", "binding_eV": {"r²SCAN": 2.01, "HSE06": 2.0}}, "−1": {"r²SCAN at the core": "leaves electrons in a band", "r²SCAN in the perfect crystal": "not calculated"}, "−2": {"r²SCAN at the core": "1 B + 1 P at 1.41–1.57 Å, 0.0 μB, but not stable while the clean core is neutral, so the core itself may hold these carriers", "r²SCAN in the perfect crystal": "not calculated"}}, "charge_levels": {"about": "Transitions between the charges that count, in eV above the perfect crystal's valence edge, so with no shallow, hydrogen-like ones. HSE06 has only the charges that r²SCAN makes stable, or nearly so, in or near its gap, at the core or in the crystal. The core's are given only within the window in which the clean core stays neutral, as judged by the clean array's bands and by opening a bond to trap two carriers.", "r²SCAN": {"crystal's_gap": 1.42, "in_the_perfect_crystal": "none found", "window": [0.15, 1.15], "at_the_core": "none found", "binding_eV_with_the_Fermi_level_at_the_window's_ends": [2.01, 2.01]}, "HSE06": {"crystal's_gap": 1.96, "in_the_perfect_crystal": "none found", "window": [0.16, 1.68], "at_the_core": "none found", "binding_eV_with_the_Fermi_level_at_the_window's_ends": [2.0, 2.0]}}, "by_place": {"about": "r²SCAN's binding at each unlike place that it relaxed, with the charge 0 there and in the perfect crystal.", "columns": ["x from the core's middle (Å)", "y", "the clean site's volume (% over the crystal's)", "nearest atoms", "binding (eV)"], "rows": [[0.6, 1.7, 5.9, "1 B + 1 P at 1.43–1.58 Å", 2.01], [0.6, 1.8, 4.3, "1 B + 1 P at 1.42–1.58 Å", 1.95], [-0.4, 1.8, 3.5, "1 B + 1 P at 1.42–1.58 Å", 1.52], [-0.4, 1.7, 5.1, "1 B + 1 P at 1.42–1.58 Å", 1.42]]}, "structures_in_r²SCAN": {"about": "Of the main states. Atoms are given in Å from the guest, with z along the line, and at the core y normal to {111}. The crystal's nearest neighbours are 1.96 Å apart. An interstitial's clean site is the six nearest atoms of the clean cell. A Löwdin charge depends on its basis, and suits only a comparison of the two places.", "clean_core": {"period_ang": 6.42, "in_6.42_ang_of_line": {"rings_of_3_4_5_or_7_atoms": {"5": 3}, "atoms_without_their_four_usual_neighbours": {"P bonded to 3 B and 1 P": 2}}, "shortest_and_longest_bonds_ang": {"B–P": [1.9, 2.08], "P–P": [2.35, 2.35]}, "least_and_greatest_bond_angle_deg": [92, 123]}, "at_the_core": {"ang_from_the_core's_middle": 1.8, "side": "away from the extra half-plane (stretched)", "clean_site's_Voronoi_volume_percent_over_the_crystal's": 5.9, "nearest_atoms": "1 B + 1 P at 1.43–1.58 Å", "host_atoms_that_moved_over_0.3_bonds": 0, "Lowdin_charge_e": -0.59, "moment_added_to_the_cell_muB": 0.0, "atoms": ["O 0.00 0.00 0.00", "B -0.33 0.85 -1.09", "P 1.00 0.02 1.22", "P -2.21 0.23 -1.29", "B 1.10 -1.88 1.37", "P 0.84 0.20 -2.46", "B -0.11 0.81 2.51", "B 1.08 -1.75 -2.04", "P -2.06 0.20 2.05", "P -0.19 2.83 -0.91", "B 2.75 0.84 0.98", "P 1.95 -2.42 -0.36", "B -3.00 0.88 0.42", "B -2.28 -1.75 -1.53", "P -0.64 -2.61 1.94", "B -2.34 -1.75 1.78", "P -0.62 -2.59 -2.17"]}, "in_the_perfect_crystal": {"nearest_atoms": "1 B + 1 P at 1.39–1.53 Å", "host_atoms_that_moved_over_0.3_bonds": 0, "Lowdin_charge_e": -0.6, "moment_added_to_the_cell_muB": 0.0, "relaxation_volume_from_the_cell's_pressure_ang3": 11.4, "atoms": ["O 0.00 0.00 0.00", "B 0.18 -1.33 -0.37", "P 0.19 1.47 -0.38", "B -0.75 1.90 1.26", "P 1.16 -1.78 1.26", "P -1.71 -1.77 -0.40", "B 2.08 1.80 -0.40", "B -0.73 1.79 -2.03", "P 1.14 -1.67 -2.02", "B 0.20 -0.96 2.78", "B -2.55 -0.95 1.19", "P 0.20 1.05 2.78", "P -2.55 1.05 1.19", "B 2.95 -0.96 1.20", "P 2.94 1.03 1.20", "B -2.56 -0.96 -1.99", "P -2.55 1.03 -1.97"]}}, "run_times": ["r²SCAN relaxation of the host alone in the dipole's cell, with a search for lower electronic states, in our DFT code (576 atoms): 23 s on one H100.", "a search of a defect's sites and shapes, with the learned potential PET-MAD, 2 runs (576 atoms): 570 to 669 s each on 16 vCPUs (AMD EPYC 9755).", "r²SCAN relaxation of the defect in the dipole's cell, with a search for lower electronic states, in our DFT code, 8 runs (577 atoms): 19 to 50 s each on one H100.", "relaxations with a learned potential, and not DFT, 10 runs (577 atoms): 3 to 25 s each on one shared H100.", "r²SCAN relaxation of the host after the guest has left, in the dipole's cell, with a search for lower electronic states, in our DFT code (576 atoms): 22 s on one H100.", "HSE06 single point of the defect in the dipole's cell, with a search for lower electronic states, in our DFT code, 2 runs (577 atoms): 34 to 35 s each on one H100.", "HSE06 single point of the host alone in the dipole's cell, with a search for lower electronic states, in our DFT code (576 atoms): 33 s on one H100.", "r²SCAN relaxation of carriers that the clean core traps, in the dipole's cell, with a search for lower electronic states, in our DFT code, 2 runs (576 atoms): 20 to 26 s each on one H100.", "HSE06 single point of carriers that the clean core traps, in the dipole's cell, with a search for lower electronic states, in our DFT code (576 atoms): 36 s on one H100.", "dielectric-dependent r²SCAN hybrid single point of the defect in the dipole's cell, with a search for lower electronic states, in our DFT code (577 atoms): 42 s on one H100.", "dielectric-dependent r²SCAN hybrid single point of the host alone in the dipole's cell, with a search for lower electronic states, in our DFT code (576 atoms): 44 s on one H100.", "r²SCAN relaxation of the host alone in the perfect supercell, with a search for lower electronic states, in our DFT code (576 atoms): 20 s on one H100.", "r²SCAN relaxation of the defect in the perfect supercell, with a search for lower electronic states, in our DFT code, 2 runs (577 atoms): 21 to 22 s each on one H100.", "HSE06 single point of the defect in the perfect supercell, with a search for lower electronic states, in our DFT code (577 atoms): 34 s on one H100.", "HSE06 single point of the host alone in the perfect supercell, with a search for lower electronic states, in our DFT code (576 atoms): 32 s on one H100.", "dielectric-dependent r²SCAN hybrid single point of the defect in the perfect supercell, with a search for lower electronic states, in our DFT code (577 atoms): 42 s on one H100.", "dielectric-dependent r²SCAN hybrid single point of the host alone in the perfect supercell, with a search for lower electronic states, in our DFT code (576 atoms): 41 s on one H100."]}